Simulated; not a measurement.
{"formula": "Gd2CoPo2O6(SO4)2", "space_group": "P-1", "property": "magnetic ordering temperature, exchange couplings and magnons", "method": {"name": "r²SCAN+U (U = 2.3 eV on Co) fit to collinear orders' energies, with a classical Monte Carlo", "program": "The DFT code and UppASD 6.0.2", "known_error": "On oxides and fluorides with a U it was mostly too low, and came within a quarter of the measured ordering temperature for 7 of 9 in our first test but only 1 of 11 in a second, where it gave 0.1 to 2 times the measured one, and it was far too high for a ferromagnetic iodide."}, "notes": ["These values belong to the calculated collinear order, which may well not be the real one, and another order would have others.", "The couplings are from the energies of collinear orders, with the relaxed crystal held. 25 runs were made, in cells of up to 42 atoms. The k-meshes have 18 to 45 points.", "The model leaves out anisotropy, which can hold a collinear order against a small gain.", "The Curie–Weiss temperature is much rougher than an ordering temperature, and can have the wrong sign where couplings compete.", "A coupling's neighbours are the number of such pairs that an atom of its first site has, on average.", "With a U the couplings and magnons may still be too strong. Classical spins order too low, which can hide that in the temperature.", "The values leave out spin–orbit coupling.", "The remaining notes are on the crystal's structure and ground state.", "Nearly all the compounds of Po from which the hull is built are copies of like elements' compounds, so a missing competing phase is likelier than usual.", "Without spin–orbit coupling, the gap in r²SCAN+U of a compound of Pb, Bi or Po can be far wider than the real one, as it is in PbTe and Bi₂Te₃.", "With spin–orbit coupling a gap in r²SCAN+U is usually too narrow, so it needn't be nearer the real one than the gap without.", "r²SCAN+U can choose the wrong magnetic order, or give one to a crystal that really has none."], "caution": "Some of these results are doubtful; see the notes after them.", "structure": {"cell": {"a": 5.33, "b": 7.92, "c": 8.118, "alpha": 62.09, "beta": 72.74, "gamma": 83.72}, "sites": [["Gd", "2i", 0.0631, 0.2556, 0.5192], ["Co", "1a", 0, 0, 0], ["Po", "2i", 0.5132, 0.7322, 0.1368], ["S", "2i", 0.2574, 0.751, 0.7556], ["O", "2i", 0.1507, 0.5834, 0.7602], ["O", "2i", 0.1385, 0.7616, 0.9396], ["O", "2i", 0.1868, 0.9198, 0.5917], ["O", "2i", 0.2632, 0.9407, 0.1544], ["O", "2i", 0.2487, 0.5586, 0.3846], ["O", "2i", 0.2616, 0.1911, 0.7501], ["O", "2i", 0.456, 0.2631, 0.2725]], "relaxed_in": "r²SCAN+U (U = 2.3 eV on Co)", "starting_structure": "a guess, made by putting other elements into another crystal's structure, with its cell estimated from like compounds, by learned potentials and a fit to DFT's volumes"}, "values": {"curie_temperature_K": null, "mean_field_temperature_K": null, "curie_weiss_temperature_K": -1.7, "model_keeps_the_order": false, "magnon_bandwidth_meV": null, "mean_spins_with_what_they_induce_μB": {"Gd": 7.0, "Co": 3.0}, "chief_couplings": [{"pair": "Gd–Co", "distance_Å": 3.38, "neighbours": 1, "spins": "half opposed", "J_meV": -0.13}, {"pair": "Gd–Co", "distance_Å": 5.46, "neighbours": 1, "spins": "half opposed", "J_meV": 0.0}, {"pair": "Gd–Co", "distance_Å": 5.56, "neighbours": 1, "spins": "half opposed", "J_meV": 0.01}, {"pair": "Gd–Co", "distance_Å": 5.78, "neighbours": 1, "spins": "half opposed", "J_meV": 0.06}, {"pair": "Gd–Co", "distance_Å": 6.33, "neighbours": 1, "spins": "half opposed", "J_meV": 0.03}, {"pair": "Gd–Co", "distance_Å": 6.94, "neighbours": 1, "spins": "half opposed", "J_meV": 0.04}, {"pair": "Gd–Gd", "distance_Å": 3.74, "neighbours": 1, "spins": "opposed", "J_meV": -0.45}, {"pair": "Gd–Gd", "distance_Å": 4.34, "neighbours": 1, "spins": "opposed", "J_meV": 0.06}, {"pair": "Gd–Gd", "distance_Å": 5.33, "neighbours": 2, "spins": "parallel", "J_meV": 0.0}, {"pair": "Co–Co", "distance_Å": 5.33, "neighbours": 2, "spins": "parallel", "J_meV": -0.59}]}, "ground_state": {"method": "r²SCAN+U", "program": "dft", "energy_above_hull_meV_per_atom": 0, "magnetic_order": "ferrimagnetic", "kind_of_order_is_decided_in_this_method": false}, "notes_on_the_results": {"notes": ["They are fitted to E = −Σ J e·e over pairs of unit vectors, so a positive J favours parallel spins. There are 13 couplings, out to 6.9 Å, which take in those of longer bonds. Of the couplings, 3 are too small to tell from none, and taken as none. The fit has no separate term for 2 bonds within that reach, the shortest at 6.78 Å, so their couplings are either missing or taken in by others. The fit misses the energies by 0.00 meV per spin, where those energies span 0.90 meV per spin. One of the orders lies 0.56 meV per spin below the calculated order.", "All of one atom's couplings add up to: Gd +0.38, Co −1.18 meV. In such a sum each counts as positive where it favours this order. In the model, parallel spins lie 0.25 meV per spin above this order, with the structure held.", "Cooled in UppASD, the model ends in another collinear order, 0.56 meV per spin below this order. In that state the Gd–Co pairs at 3.38 Å that are parallel in this order have a mean cosine of −1.00, and the Co–Co pairs at 5.33 Å that are parallel in this order have a mean cosine of −1.00.", "In a classical Monte Carlo (UppASD) the cooled state orders at 1.9 K, against 4.9 K in mean field. Since that state isn't the collinear order that was calculated, neither of its temperatures is given as a value. In a ferrimagnet the Curie–Weiss temperature describes only the susceptibility far above the transition, and says little about the transition itself.", "With the same couplings, quantum spins that all had one S would have mean-field and Curie–Weiss temperatures (S + 1)/S times as large as these classical ones. But the model's moments differ in size, and if the real spins do too, no such factor holds.", "The remaining notes are on the crystal's structure and ground state.", "The magnetic order is undecided, since the lowest states are too close to rank with confidence.", "The gap depends on the order: in r²SCAN+U and on the same k-points, another state, with opposed spins and no net moment, has a gap that is 0.18 eV wider."]}, "run_times": {"this_property": ["r²SCAN+U single point, 25 runs (spin-polarised): from 28 s (21 atoms, 45 k-points) to 4.1 min (42 atoms, 3×3×3 k-mesh) on 16 vCPUs, summing to 35 min.", "UppASD, classical Heisenberg Monte Carlo temperature scan with the model's ground state (3 spins and 17 couplings per cell, supercells of some thousands of spins): 41 s on 16 vCPUs (AMD EPYC).", "Together these used 9.4 vCPU-hours."]}}